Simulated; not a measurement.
{"material": "amorphous SiO₂/largely crystalline HfO₂ with an oxide layer of 75% Gd and 25% Dy", "family": "dipole layers between amorphous silica and largely crystalline hafnia", "design": {"dopant": "Dy", "codopant": "Gd", "share": 75}, "added_cations_1e14_per_cm2": {"Dy": 1.81, "Gd": 5.44}, "method": "Learned potentials made this structure. NEP89 quenched the two films, and PET-MAD relaxed them, and then, with every mass set to 25 u, melted the middle of the stack at 5000 K, held it at 3200 K for 4.5 ps, cooled it to 1400 K in 9 ps and then to 100 K, and relaxed it. r²SCAN in VASP at 420 eV (PAW, Γ point, dipole correction) then relaxed it for up to 12 steps, towards 0.12 eV/Å. Atoms tagged 0 stayed where the potentials put them, and those tagged 2 moved as one body. A threshold shift is the vacuum step of a blank, which is the same stack with a layer of HfO₂, less this stack's. The learned potential is poor for open 4f shells, so it melted Y in place of Dy, and only the DFT relaxation tells the two apart. There Dy is trivalent, with its 4f electrons held in the core, so their levels are left out of the gap. The learned potential is poor for open 4f shells, so it melted Y in place of Gd, and only the DFT relaxation tells the two apart. There Gd is trivalent, with its 4f electrons held in the core, so their levels are left out of the gap. Our DFT code has no PAW file of Eu, Gd or Yb with 4f in the core, so VASP calculated these cells. The undoped ones are our DFT code's.", "check_against_measurements": "This method missed its check: for six elements, differences between mean shifts were 0.32 V off, where 0.25 was allowed and predicting no change gives 0.44. That supports a large change's direction, and not its size. The other quantities are unchecked. Measured with Dy alone, in other stacks: about −0.25 V from a 1 nm cap, of which an unknown share reached the interface (Van Elshocht et al., Journal of Vacuum Science and Technology B 27, 209, 2009). Measured with Gd alone, in other stacks: about −0.35 V from a cap of unknown dose, though +0.11 V without the gate's silicon overlayer (Caraveo-Frescas et al., Applied Physics Letters, 2012).", "limits": "There is no silicon channel, gate metal or fixed charge, and the layer was put at the interface by hand. The potentials have no explicit long-range electrostatics. PET-MAD's energies favour large dipoles more than r²SCAN's do, so it probably exaggerates differences between layers. The slab's free faces can set its gap. The melt's height is fixed by an assumed volume for each oxide, which the added thickness mostly repeats.", "note": "This is one small glass. Its step scatters from glass to glass by 0.6 to 1.2 V, depending on the layer, so only the mean of many is a prediction. A state's shares are of its weight inside VASP's PAW spheres, and another division would give other shares.", "caution": "Some of these results are doubtful; see the notes after them.", "zero_of_the_shifts": "The blank only adds HfO₂ to HfO₂, which should shift nothing, yet its vacuum step lies 0.26 ± 0.05 V from that of the stack with no layer, for an unknown cause. So the zero of these shifts is unsure by about that much, and those from the blank were mostly more negative than the measured ones.", "threshold_shift_of_all_cells_V": {"mean": -0.475, "standard_error": 0.069, "cells": 128, "mean_from_the_stack_with_no_layer": -0.21}, "r2SCAN": {"vacuum_step_hafnia_less_silica_eV": -1.168, "slab_gap_eV": 4.432, "highest_filled_state_shares": {"O": 0.94, "Si": 0.0, "Hf": 0.06, "Gd": 0.0, "Dy": 0.0}, "lowest_empty_state_shares": {"O": 0.27, "Si": 0.05, "Hf": 0.2, "Gd": 0.39, "Dy": 0.08}, "threshold_shift_V": -0.454, "largest_force_left_eV_per_angstrom": 0.149, "dopants": {"Dy": {"effective_coordination_number": 4.72, "oxygen_bond_angstrom": 2.244, "share_of_its_oxygens_on_Si": 0.1, "share_of_its_oxygens_on_Hf": 0.7}, "Gd": {"effective_coordination_number": 5.37, "oxygen_bond_angstrom": 2.28, "share_of_its_oxygens_on_Si": 0.52, "share_of_its_oxygens_on_Hf": 0.52}}, "Si_O_Si_bridges": 41, "oxygens_on_one_Si": 14, "O_O_bonds": 0}, "structure_from_the_learned_potentials": {"cell_angstrom": [10.5, 10.5, 29.0], "elements": "O Si O Si O O O Si Si Si Si O O O O O O O Si O O O O O O O O Si Si O O O Si Si Si Si O O O O O Si O Si Si O O Si O O O Si Si Si O O Si O O O O O O O O O O Si Si O O Si O O O O Hf O Hf O Hf O O O O O O O Hf O O O O Hf O Hf Hf Hf Hf Hf O O O O O O O O Hf Hf O O O O O O O O Hf Hf O O Hf O Hf O O Hf O Hf O Hf O O Hf O Hf O Hf Hf O Hf O O O O O Gd Gd O O O O O O Dy O Gd O O Gd Gd Dy Gd", "tags": "11100011011101111000110011011101001011001111000111100000000100000100000112211211111112122112122122112222121111211122211212222222211211212212112211111111111111111111", "positions_angstrom": [[8.811, 0.872, 9.823], [4.175, 2.573, 11.861], [6.929, 2.657, 9.894], [8.991, 2.382, 6.28], [5.299, 9.043, 7.179], [9.316, 6.219, 5.194], [5.005, 1.793, 13.038], [9.893, 1.823, 14.389], [4.609, 7.704, 7.762], [2.052, 3.568, 13.996], [6.749, 4.048, 10.711], [2.314, 7.324, 10.316], [9.418, 9.768, 7.542], [8.838, 2.92, 13.925], [7.103, 5.34, 9.744], [6.02, 7.508, 13.63], [4.047, 5.357, 9.582], [3.86, 3.095, 8.067], [1.38, 1.75, 6.639], [6.755, 5.609, 5.187], [0.887, 2.459, 14.449], [4.67, 7.798, 9.375], [10.026, 8.776, 5.193], [5.055, 3.831, 5.928], [7.645, 4.306, 12.05], [5.265, 3.784, 11.457], [8.08, 2.36, 7.634], [4.754, 6.552, 13.366], [0.392, 4.611, 10.236], [0.405, 5.941, 11.263], [10.437, 7.407, 7.392], [9.488, 0.867, 15.643], [5.292, 5.45, 5.86], [2.692, 6.386, 6.211], [2.742, 0.992, 9.418], [8.342, 5.941, 8.82], [5.014, 5.07, 14.033], [9.71, 5.211, 9.321], [0.071, 2.704, 6.552], [8.96, 0.892, 5.576], [1.775, 4.212, 9.514], [9.696, 9.941, 14.778], [10.438, 3.382, 11.206], [0.835, 7.553, 10.95], [9.948, 10.167, 6.043], [8.339, 5.241, 7.379], [8.464, 3.611, 5.361], [7.625, 1.503, 8.946], [9.98, 0.469, 13.362], [8.378, 9.071, 14.611], [2.828, 3.097, 12.651], [4.161, 2.634, 6.545], [5.199, 0.071, 7.694], [8.218, 5.172, 5.76], [0.951, 0.298, 6.041], [2.693, 2.35, 5.874], [10.4, 7.28, 5.761], [2.547, 5.174, 7.304], [3.906, 0.121, 8.672], [10.4, 8.353, 9.833], [8.208, 7.57, 8.661], [5.4, 6.366, 7.227], [3.919, 6.022, 5.177], [6.625, 0.3, 8.402], [1.715, 1.569, 8.202], [3.623, 1.95, 10.469], [4.995, 1.237, 6.568], [9.597, 8.398, 8.391], [3.162, 4.442, 8.632], [3.12, 7.67, 7.105], [1.366, 6.71, 5.359], [3.837, 6.795, 10.324], [3.031, 6.29, 19.891], [1.908, 9.807, 23.819], [1.909, 6.309, 23.823], [1.286, 4.931, 13.672], [4.296, 4.546, 19.63], [1.906, 2.806, 23.819], [6.762, 8.081, 15.364], [10.448, 7.529, 17.868], [4.132, 1.193, 19.726], [5.763, 4.616, 18.212], [2.896, 10.092, 19.585], [5.585, 6.274, 20.157], [8.42, 2.977, 19.409], [4.313, 4.559, 21.81], [2.714, 0.896, 16.747], [9.562, 4.564, 21.808], [3.058, 8.057, 23.395], [5.438, 2.819, 20.207], [0.323, 2.829, 20.231], [9.566, 8.057, 21.81], [2.971, 3.629, 15.351], [3.055, 1.057, 23.392], [6.834, 1.06, 22.006], [1.689, 6.31, 18.335], [0.472, 9.807, 22.29], [5.723, 6.308, 22.294], [6.511, 6.508, 18.302], [9.492, 7.882, 19.61], [9.559, 1.063, 21.807], [1.588, 4.559, 22.005], [9.599, 9.811, 23.758], [9.597, 2.811, 23.759], [2.557, 8.089, 18.14], [9.601, 6.309, 23.765], [8.23, 4.274, 16.64], [0.302, 6.288, 20.16], [3.862, 8.23, 19.713], [9.681, 4.453, 19.716], [6.838, 4.56, 22.004], [9.695, 6.134, 14.754], [3.031, 2.8, 19.276], [1.913, 6.326, 16.23], [4.309, 1.058, 21.809], [7.16, 6.308, 23.822], [4.35, 9.81, 23.767], [10.38, 9.73, 19.885], [6.474, 9.856, 18.38], [8.304, 1.059, 23.391], [5.466, 9.934, 20.164], [4.35, 6.306, 23.763], [8.309, 8.058, 23.394], [1.593, 8.058, 22.003], [3.055, 4.556, 23.393], [7.156, 2.811, 23.82], [6.84, 8.057, 22.005], [5.719, 2.81, 22.293], [7.159, 9.807, 23.82], [9.594, 1.225, 19.572], [8.433, 5.927, 18.991], [5.721, 9.808, 22.294], [7.862, 7.181, 16.742], [7.668, 8.393, 19.13], [0.47, 2.809, 22.29], [3.184, 4.868, 17.782], [8.307, 4.559, 23.393], [1.584, 1.058, 22.003], [9.346, 5.813, 16.7], [0.472, 6.31, 22.294], [5.25, 8.148, 18.319], [3.771, 5.562, 15.884], [4.315, 8.064, 21.812], [4.346, 2.808, 23.762], [0.493, 9.182, 15.347], [7.995, 0.64, 18.446], [5.266, 1.068, 18.015], [10.405, 1.086, 11.126], [1.841, 2.841, 17.446], [5.434, 6.593, 16.336], [6.029, 2.498, 15.728], [0.375, 1.308, 18.09], [6.021, 9.695, 16.242], [0.288, 4.676, 17.929], [0.759, 8.195, 12.393], [4.659, 0.92, 15.822], [3.448, 6.974, 14.258], [1.194, 7.242, 14.355], [1.685, 0.284, 10.392], [4.416, 6.628, 11.797], [6.412, 3.352, 13.807], [6.966, 2.82, 17.753], [1.385, 9.881, 17.708], [9.634, 4.798, 12.983]]}, "structure_after_r2SCAN": {"cell_angstrom": [10.5, 10.5, 29.0], "elements": "O Si O Si O O O Si Si Si Si O O O O O O O Si O O O O O O O O Si Si O O O Si Si Si Si O O O O O Si O Si Si O O Si O O O Si Si Si O O Si O O O O O O O O O O Si Si O O Si O O O O Hf O Hf O Hf O O O O O O O Hf O O O O Hf O Hf Hf Hf Hf Hf O O O O O O O O Hf Hf O O O O O O O O Hf Hf O O Hf O Hf O O Hf O Hf O Hf O O Hf O Hf O Hf Hf O Hf O O O O O Gd Gd O O O O O O Dy O Gd O O Gd Gd Dy Gd", "tags": "11100011011101111000110011011101001011001111000111100000000100000100000112211211111112122112122122112222121111211122211212222222211211212212112211111111111111111111", "positions_angstrom": [[8.811, 0.887, 9.812], [4.176, 2.604, 11.875], [6.919, 2.667, 9.879], [8.991, 2.382, 6.28], [5.299, 9.043, 7.179], [9.316, 6.219, 5.194], [4.98, 1.846, 13.09], [9.964, 2.066, 14.403], [4.609, 7.704, 7.762], [2.122, 3.813, 13.949], [6.759, 4.08, 10.663], [2.377, 7.382, 10.293], [9.418, 9.768, 7.542], [8.86, 3.087, 13.894], [7.054, 5.355, 9.67], [6.165, 7.753, 13.461], [4.05, 5.365, 9.571], [3.86, 3.095, 8.067], [1.38, 1.75, 6.639], [6.755, 5.609, 5.187], [0.909, 2.803, 14.54], [4.719, 7.813, 9.36], [10.026, 8.776, 5.193], [5.055, 3.831, 5.928], [7.699, 4.415, 11.949], [5.299, 3.787, 11.461], [8.08, 2.36, 7.634], [4.912, 6.759, 13.287], [0.417, 4.683, 10.24], [0.436, 6.062, 11.194], [10.437, 7.407, 7.392], [9.532, 1.051, 15.602], [5.292, 5.45, 5.86], [2.692, 6.386, 6.211], [2.758, 0.996, 9.42], [8.342, 5.941, 8.82], [5.199, 5.31, 14.007], [9.692, 5.208, 9.338], [0.071, 2.704, 6.552], [8.96, 0.892, 5.576], [1.775, 4.234, 9.504], [9.841, 10.168, 14.699], [10.499, 3.48, 11.245], [0.894, 7.659, 10.891], [9.948, 10.167, 6.043], [8.339, 5.241, 7.379], [8.464, 3.611, 5.361], [7.619, 1.506, 8.942], [10.162, 0.735, 13.353], [8.562, 9.27, 14.434], [2.838, 3.191, 12.631], [4.161, 2.634, 6.545], [5.199, 0.071, 7.694], [8.218, 5.172, 5.76], [0.951, 0.298, 6.041], [2.693, 2.35, 5.874], [10.4, 7.28, 5.761], [2.547, 5.174, 7.304], [3.906, 0.121, 8.672], [10.434, 8.407, 9.786], [8.208, 7.57, 8.661], [5.4, 6.366, 7.227], [3.919, 6.022, 5.177], [6.625, 0.3, 8.402], [1.715, 1.569, 8.202], [3.631, 1.964, 10.485], [4.995, 1.237, 6.568], [9.597, 8.398, 8.391], [3.162, 4.442, 8.632], [3.12, 7.67, 7.105], [1.366, 6.71, 5.359], [3.883, 6.815, 10.302], [3.21, 6.636, 19.728], [2.103, 10.146, 23.608], [2.104, 6.648, 23.612], [1.4, 5.175, 13.551], [4.454, 4.883, 19.456], [2.102, 3.145, 23.608], [6.903, 8.357, 15.191], [10.585, 7.849, 17.702], [4.296, 1.502, 19.548], [5.847, 4.992, 17.983], [3.044, 10.435, 19.433], [5.787, 6.574, 19.98], [8.591, 3.297, 19.282], [4.508, 4.898, 21.599], [2.83, 1.175, 16.603], [9.758, 4.904, 21.598], [3.254, 8.396, 23.184], [5.644, 3.154, 19.97], [0.507, 3.176, 20.023], [9.762, 8.396, 21.599], [3.095, 3.939, 15.251], [3.25, 1.396, 23.181], [7.029, 1.398, 21.795], [1.841, 6.647, 18.193], [0.668, 10.146, 22.079], [5.919, 6.648, 22.083], [6.651, 6.861, 18.134], [9.641, 8.209, 19.422], [9.755, 1.402, 21.596], [1.783, 4.898, 21.794], [9.794, 10.15, 23.547], [9.792, 3.15, 23.548], [2.679, 8.427, 18.008], [9.796, 6.648, 23.554], [8.356, 4.545, 16.491], [0.464, 6.622, 19.97], [3.997, 8.587, 19.547], [9.839, 4.773, 19.54], [7.033, 4.899, 21.793], [9.833, 6.398, 14.671], [3.218, 3.123, 19.155], [2.117, 6.625, 16.129], [4.504, 1.397, 21.598], [7.355, 6.647, 23.612], [4.545, 10.149, 23.556], [10.53, 10.05, 19.679], [6.624, 10.167, 18.199], [8.5, 1.398, 23.18], [5.633, 10.263, 19.985], [4.545, 6.645, 23.552], [8.504, 8.397, 23.183], [1.788, 8.397, 21.792], [3.251, 4.895, 23.182], [7.352, 3.15, 23.61], [7.035, 8.396, 21.794], [5.915, 3.149, 22.082], [7.354, 10.146, 23.609], [9.736, 1.557, 19.407], [8.59, 6.237, 18.789], [5.916, 10.146, 22.083], [7.986, 7.471, 16.568], [7.821, 8.693, 18.92], [0.665, 3.148, 22.079], [3.308, 5.18, 17.679], [8.502, 4.898, 23.182], [1.779, 1.397, 21.792], [9.449, 6.093, 16.602], [0.667, 6.649, 22.083], [5.381, 8.477, 18.172], [3.952, 5.841, 15.813], [4.51, 8.403, 21.601], [4.542, 3.147, 23.551], [0.667, 9.468, 15.273], [8.114, 0.957, 18.355], [5.379, 1.312, 17.844], [10.434, 1.173, 11.1], [1.976, 3.156, 17.334], [5.56, 6.978, 16.179], [6.061, 2.753, 15.666], [0.473, 1.624, 17.908], [6.219, 9.981, 16.073], [0.426, 5.022, 17.764], [0.808, 8.387, 12.289], [4.754, 1.132, 15.643], [3.61, 7.211, 14.16], [1.332, 7.483, 14.258], [1.711, 0.283, 10.39], [4.524, 6.66, 11.738], [6.468, 3.501, 13.721], [7.038, 3.121, 17.69], [1.486, 10.192, 17.54], [9.677, 4.989, 12.973]]}, "notes_on_the_results": {"known_limit": "Where our DFT code holds a lanthanide's 4f shell in the core, it uses pslibrary's PAW files with an added f projector. That projector was set by agreement with VASP, so a repeat in VASP isn't wholly independent. "}, "run_times": ["melt and quench of 2 cells with the learned potential PET-MAD, 64 runs (164 atoms): 1,963 to 4,196 s each on 4 vCPUs (AMD EPYC, Intel Xeon).", "r²SCAN relaxation in VASP, 128 runs (164 atoms): 984 to 3,728 s each on 16 vCPUs (AMD EPYC, Intel Xeon).", "HSE06 single point in VASP, 4 runs (164 atoms): 1,331 to 1,927 s each on 16 vCPUs (AMD EPYC, Intel Xeon)."]}